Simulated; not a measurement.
{"formula": "V2O3(SeO4)2", "space_group": "C2/c", "property": "point defect", "of": {"defect": "interstitial V"}, "method": {"name": "HSE06 supercell at one k-point, with the atoms held where r²SCAN left them after a search in PBEsol, and corrected for its size", "program": "VASP 6.6.1, with our DFT code for the band gap and the permittivities, and pydefect 0.10.1 for the correction"}, "notes": ["Charges from +3 to −1 were calculated, in a supercell of 90 atoms whose images lie 9.8 Å apart. There, at one mean-value k-point, away from Γ, VASP relaxed 26 defect structures with PBEsol, and then, with r²SCAN, the best at each charge that the defect held. A relaxation stops, often at its first step in the second functional, once it is predicted to gain under 4 meV more in the first or 8 meV in the second, and that gain is counted. One that runs out of steps may have up to 50 meV left. The size correction (after Kumagai and Oba) uses a static permittivity of 7.6 to 17.9 by axis.", "VASP then ran HSE06 on five of the defect's structures and on the perfect cell, with the atoms held. Those are the states that were stable in r²SCAN or might become so, with any other spin that lay lowest in PBEsol but that neither of the two could hold, and the hybrid hasn't tested any other charge. The valence-band top is the perfect cell's highest level, moved by r²SCAN's step from its k-point to the true top, and the gap of 3.7 eV is HSE06's by our DFT code.", "Where V has a partly filled d or f shell, its levels are less sure, since its structures and spins come from semilocal functionals, and a hybrid too can misplace such a shell.", "Only its likeliest places were calculated, so a lower one may have been missed. Only the nearest neighbours are listed, so longer bonds may be left out.", "The remaining notes are on the crystal's structure and ground state.", "In our tests on thirteen oxides of pentavalent V, the gap in r²SCAN was from 13% narrower than the measured one to 30% wider, and more often wider."], "caution": "Some of these results are doubtful; see the notes after them.", "values": {"host_band_gap_eV": 3.74, "stable_charges": [3, 1, 0, -1], "transition_levels": [{"charges": "+3/+1", "above_valence_band_eV": 1.6, "below_conduction_band_eV": 2.14}, {"charges": "+1/0", "above_valence_band_eV": 2.41, "below_conduction_band_eV": 1.32}, {"charges": "0/-1", "above_valence_band_eV": 2.96, "below_conduction_band_eV": 0.78}]}, "structure": {"cell": {"a": 15.398, "b": 5.567, "c": 9.815, "beta": 111.54}, "sites": [["V", "8f", 0.1214, 0.0863, 0.2933], ["Se", "8f", 0.1467, 0.3647, 0.5995], ["O", "4e", 0, 0.1123, 0.25], ["O", "8f", 0.0909, 0.4059, 0.1254], ["O", "8f", 0.0956, 0.1095, 0.6181], ["O", "8f", 0.1474, 0.3634, 0.4306], ["O", "8f", 0.1514, 0.1157, 0.9113], ["O", "8f", 0.2445, 0.151, 0.2805]], "relaxed_in": "r²SCAN", "starting_structure": "a calculated one from the Materials Project"}, "ground_state": {"method": "r²SCAN", "program": "our DFT code", "energy_above_hull_meV_per_atom": 28, "magnetic_order": "none"}, "notes_on_the_results": {"notes": ["As the Fermi level rises through the gap, the defect's charge goes from +3 to +1, then 0, then −1. (+3/+1) lies 1.60 eV above the valence-band top and 2.14 eV below the conduction-band bottom. It takes more than one electron at once (negative U), and there the charge +2 lies 0.50 eV higher. (+1/0) lies 2.41 eV above the valence-band top and 1.32 eV below the conduction-band bottom. (0/−1) lies 2.96 eV above the valence-band top and 0.78 eV below the conduction-band bottom.", "Counting from the valence-band top, the study from r²SCAN's energies, in the same gap, has (+3/+1) at 1.69 eV; (+1/0) at 2.65 eV; (0/−1) at 3.33 eV.", "At a charge of +3, it has 3 O at 1.63 to 1.78 Å. At a charge of +1, it has 2 O at 1.63 Å, and one Se atom has moved 1.4 Å away from it. At a charge of 0, with one unpaired electron and 55% of the atoms' spin on one V, it has 4 O at 1.64 to 1.98 Å, and one Se atom has moved 1.5 Å away from it. At a charge of −1, with two unpaired electrons and 85% of the atoms' spin on two V, it has 3 O at 1.63 to 1.77 Å, and one O atom has moved 1.2 Å towards it.", "At a charge of 0, HSE06 leaves a force of 2.3 eV/Å, net of any in the perfect cell, on an atom, so that state might gain up to some tenths of an eV by relaxing.", "In the study in r²SCAN, the last electron at a charge of −1 is bound hardly more deeply, if at all, than one that traps itself in the perfect crystal, which gains 0.50 eV with its self-interaction avoided. So it may belong or pass to the host, and that charge may not be stable. In such a compound of V, HSE06's gap may be too wide as well as too narrow, and the levels' depths err with it."], "on_the_method": {"known_error": "This sort of defect wasn't checked systematically, but donors' levels deeper than 0.1 eV were 0.3 eV from measured ones on average, and anion vacancies' 0.5 eV."}}, "run_times": {"this_property": ["Our DFT code, r²SCAN single point (30 atoms, 30 k-points): 16 s on 4 vCPUs (Intel Xeon Platinum 8488C).", "Our DFT code, HSE06 single point with band energies (30 atoms, 30 k-points, bands at 2 k-points): 4.3 min on 16 vCPUs (AMD EPYC).", "Our DFT code, r²SCAN single point with band energies (30 atoms, 60 k-points, bands at 4 k-points): 10 s on 16 vCPUs (AMD EPYC).", "Our DFT code, r²SCAN DFPT Γ-point phonons, permittivity and Born charges with their ground state (30 atoms, 36 k-points, further k-points of its own for the field's response): 6 s on one H100 GPU.", "pydefect, finite-size charge corrections, 32 runs: 2 to 4 s each on 4 vCPUs, summing to 83 s.", "Its runs, timed or not, include those on the perfect crystal, and the semilocal search for the defect's structures."]}}